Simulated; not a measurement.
{"material": "amorphous SiO₂/largely crystalline HfO₂ with an oxide layer of 50% Lu and 50% Yb", "family": "dipole layers between amorphous silica and largely crystalline hafnia", "design": {"dopant": "Lu", "codopant": "Yb", "share": 50}, "added_cations_1e14_per_cm2": {"Lu": 3.63, "Yb": 3.63}, "method": "Learned potentials made this structure. NEP89 quenched the two films, and PET-MAD relaxed them, and then, with every mass set to 25 u, melted the middle of the stack at 5000 K, held it at 3200 K for 4.5 ps, cooled it to 1400 K in 9 ps and then to 100 K, and relaxed it. r²SCAN in VASP at 420 eV (PAW, Γ point, dipole correction) then relaxed it for up to 12 steps, towards 0.12 eV/Å. Atoms tagged 0 stayed where the potentials put them, and those tagged 2 moved as one body. A threshold shift is the vacuum step of a blank, which is the same stack with a layer of HfO₂, less this stack's. The learned potential is poor for open 4f shells, so it melted Lu in place of Yb, and only the DFT relaxation tells the two apart. There Yb is trivalent, with its 4f electrons held in the core, so their levels are left out of the gap. Our DFT code has no PAW file of Eu, Gd or Yb with 4f in the core, so VASP calculated these cells. The undoped ones are our DFT code's.", "check_against_measurements": "This method missed its check: for six elements, differences between mean shifts were 0.32 V off, where 0.25 was allowed and predicting no change gives 0.44. That supports a large change's direction, and not its size. The other quantities are unchecked. No measured shift was compared for Lu. No measured shift was compared for Yb.", "limits": "There is no silicon channel, gate metal or fixed charge, and the layer was put at the interface by hand. The potentials have no explicit long-range electrostatics. PET-MAD's energies favour large dipoles more than r²SCAN's do, so it probably exaggerates differences between layers. The slab's free faces can set its gap. The melt's height is fixed by an assumed volume for each oxide, which the added thickness mostly repeats.", "note": "This is one small glass. Its step scatters from glass to glass by 0.6 to 1.2 V, depending on the layer, so only the mean of many is a prediction. A state's shares are of its weight inside VASP's PAW spheres, and another division would give other shares.", "zero_of_the_shifts": "The blank only adds HfO₂ to HfO₂, which should shift nothing, yet its vacuum step lies 0.26 ± 0.05 V from that of the stack with no layer, for an unknown cause. So the zero of these shifts is unsure by about that much, and those from the blank were mostly more negative than the measured ones.", "threshold_shift_of_all_cells_V": {"mean": -0.288, "standard_error": 0.083, "cells": 128, "mean_from_the_stack_with_no_layer": -0.023}, "r2SCAN": {"vacuum_step_hafnia_less_silica_eV": -1.142, "slab_gap_eV": 4.463, "highest_filled_state_shares": {"Si": 0.0, "O": 0.94, "Hf": 0.05, "Yb": 0.0, "Lu": 0.0}, "lowest_empty_state_shares": {"Si": 0.07, "O": 0.28, "Hf": 0.37, "Yb": 0.07, "Lu": 0.21}, "threshold_shift_V": -0.458, "largest_force_left_eV_per_angstrom": 0.866, "dopants": {"Lu": {"effective_coordination_number": 4.48, "oxygen_bond_angstrom": 2.14, "share_of_its_oxygens_on_Si": 0.71, "share_of_its_oxygens_on_Hf": 0.53}, "Yb": {"effective_coordination_number": 5.75, "oxygen_bond_angstrom": 2.21, "share_of_its_oxygens_on_Si": 0.29, "share_of_its_oxygens_on_Hf": 0.95}}, "Si_O_Si_bridges": 37, "oxygens_on_one_Si": 22, "O_O_bonds": 0}, "structure_from_the_learned_potentials": {"cell_angstrom": [10.5, 10.5, 29.0], "elements": "Si Si Si Si O Si O O O O O O O O Si O Si O O O O Si Si O Si O Si Si O Si O Si O O Si O O Si Si O Si O O O Si O Si O O O O O O O O Si O O O Si O O O O O O Si O O O Si O O O O Hf Hf Hf O O Hf O Hf O Hf O O Hf O O Hf Hf O O Hf Hf O O Hf Hf O O O O Hf O O Hf O Hf O O Hf O O O O O O O Hf O O O O Hf Hf O O O O O Hf Hf O O O O O O O O Hf Hf O Yb Lu O O O Lu Yb O O Lu O O Lu Yb O O Yb O O", "tags": "10110101010010101001100110010000001010010001110011011111001011010101111012222222211112211112212111111122111221212121221211121121221112221212222211111111111111111111", "positions_angstrom": [[5.164, 1.237, 11.272], [0.029, 0.477, 6.238], [2.508, 1.758, 12.678], [1.279, 1.151, 9.816], [0.359, 4.674, 5.599], [9.013, 1.797, 10.378], [9.82, 3.483, 7.621], [6.68, 3.366, 13.418], [0.684, 6.24, 7.809], [8.268, 1.792, 14.429], [0.181, 1.954, 5.587], [3.672, 9.9, 7.89], [9.894, 7.865, 9.924], [10.15, 7.222, 5.61], [4.574, 3.808, 9.541], [7.643, 7.976, 5.688], [10.216, 6.39, 9.196], [6.54, 6.491, 7.486], [8.519, 3.264, 5.318], [4.856, 10.496, 10.238], [2.67, 10.447, 17.982], [5.299, 6.483, 8.498], [2.772, 0.63, 7.289], [1.703, 0.998, 13.864], [7.524, 2.037, 12.96], [7.267, 3.893, 7.54], [9.726, 9.904, 8.759], [6.06, 6.28, 15.517], [4.418, 3.445, 7.99], [9.18, 8.419, 6.115], [9.658, 9.838, 5.439], [4.358, 3.107, 6.419], [4.987, 6.878, 5.407], [2.139, 1.494, 8.517], [2.392, 6.244, 16.546], [1.559, 10.446, 6.447], [4.085, 1.386, 12.497], [0.732, 6.16, 6.179], [6.57, 6.749, 5.898], [5.276, 8.036, 9.062], [3.713, 6.039, 6.07], [9.44, 8.628, 7.734], [3.912, 6.239, 7.674], [5.311, 2.612, 10.402], [4.224, 9.248, 9.358], [1.562, 8.033, 12.322], [8.556, 4.02, 8.495], [9.779, 0.637, 7.683], [6.539, 1.023, 12.129], [9.101, 3.84, 16.277], [2.232, 6.563, 5.677], [0.054, 2.16, 10.024], [5.376, 5.267, 9.592], [8.826, 2.044, 11.961], [8.177, 2.962, 9.661], [8.527, 9.004, 14.284], [7.074, 5.351, 5.247], [8.817, 5.601, 8.818], [2.447, 3.39, 12.902], [9.993, 3.36, 6.01], [0.384, 5.56, 10.377], [1.936, 1.094, 11.276], [3.708, 4.437, 5.722], [0.681, 10.092, 9.616], [3.584, 1.677, 6.33], [3.107, 6.299, 15.129], [7.146, 3.866, 5.916], [3.087, 3.893, 10.078], [3.118, 8.473, 10.296], [8.788, 0.171, 9.958], [3.08, 7.831, 11.843], [5.812, 2.971, 5.686], [3.115, 5.346, 17.739], [0.819, 6.513, 23.7], [7.822, 6.513, 23.693], [4.322, 10.394, 22.222], [6.071, 2.559, 23.323], [7.821, 10.396, 22.224], [6.071, 4.029, 21.93], [9.574, 6.558, 21.737], [9.57, 2.558, 23.329], [9.787, 7.955, 17.575], [9.397, 1.259, 19.685], [0.889, 0.385, 19.971], [0.812, 9.331, 18.034], [6.072, 6.557, 21.737], [9.572, 4.029, 21.939], [0.496, 3.609, 17.289], [7.825, 10.406, 20.067], [7.597, 2.353, 19.617], [7.368, 3.549, 15.388], [7.822, 5.144, 22.22], [7.817, 3.706, 23.75], [0.906, 5.466, 20.064], [0.822, 5.146, 22.225], [4.538, 3.737, 17.429], [9.66, 0.056, 18.111], [7.879, 5.366, 20.151], [5.144, 8.678, 14.314], [10.212, 0.635, 14.943], [0.93, 7.984, 19.594], [2.149, 2.662, 18.101], [2.568, 1.31, 21.74], [2.57, 9.282, 21.939], [2.726, 1.319, 19.526], [3.665, 2.985, 15.761], [5.714, 7.675, 16.302], [0.819, 10.396, 22.225], [6.073, 1.306, 21.74], [6.02, 6.492, 19.628], [2.568, 6.56, 21.742], [9.168, 7.553, 14.385], [4.321, 5.145, 22.221], [6.489, 2.858, 16.976], [4.323, 6.511, 23.695], [0.907, 10.019, 16.031], [9.57, 9.281, 21.934], [4.322, 3.704, 23.748], [4.284, 0.111, 20.137], [6.072, 9.278, 21.933], [6.056, 1.053, 19.563], [4.579, 2.378, 18.959], [5.998, 5.121, 18.197], [0.821, 1.264, 23.7], [0.571, 2.168, 15.925], [9.656, 6.739, 19.54], [2.571, 2.558, 23.325], [5.533, 6.628, 14.017], [7.82, 8.955, 23.75], [0.818, 8.956, 23.751], [3.375, 6.216, 12.077], [5.356, 4.801, 15.671], [2.62, 6.526, 19.599], [2.57, 7.808, 23.327], [4.322, 8.953, 23.749], [0.821, 3.706, 23.753], [4.142, 9.919, 15.542], [7.821, 1.263, 23.699], [7.568, 5.724, 15.66], [4.32, 1.262, 23.694], [2.571, 4.031, 21.936], [9.571, 1.309, 21.743], [6.072, 7.807, 23.323], [9.57, 7.807, 23.323], [9.604, 5.418, 18.105], [4.352, 9.072, 17.578], [7.968, 9.32, 17.815], [7.661, 7.656, 19.117], [9.944, 2.918, 18.791], [0.996, 5.419, 16.28], [1.954, 4.846, 11.369], [7.927, 4.041, 18.441], [4.404, 7.707, 19.213], [6.978, 9.139, 13.854], [3.985, 4.808, 13.988], [2.27, 7.678, 17.345], [6.06, 10.3, 17.98], [0.026, 9.002, 11.552], [2.645, 1.077, 15.942], [9.545, 9.902, 13.287], [8.685, 9.867, 15.682], [9.565, 6.372, 16.105], [4.221, 5.37, 20.189], [4.127, 8.722, 12.677]]}, "structure_after_r2SCAN": {"cell_angstrom": [10.5, 10.5, 29.0], "elements": "Si Si Si Si O Si O O O O O O O O Si O Si O O O O Si Si O Si O Si Si O Si O Si O O Si O O Si Si O Si O O O Si O Si O O O O O O O O Si O O O Si O O O O O O Si O O O Si O O O O Hf Hf Hf O O Hf O Hf O Hf O O Hf O O Hf Hf O O Hf Hf O O Hf Hf O O O O Hf O O Hf O Hf O O Hf O O O O O O O Hf O O O O Hf Hf O O O O O Hf Hf O O O O O O O O Hf Hf O Yb Lu O O O Lu Yb O O Lu O O Lu Yb O O Yb O O", "tags": "10110101010010101001100110010000001010010001110011011111001011010101111012222222211112211112212111111122111221212121221211121121221112221212222211111111111111111111", "positions_angstrom": [[5.22, 1.207, 11.196], [0.029, 0.477, 6.238], [2.621, 1.739, 12.596], [1.29, 1.136, 9.805], [0.359, 4.674, 5.599], [9.03, 1.762, 10.327], [9.82, 3.483, 7.621], [6.749, 3.257, 13.264], [0.684, 6.24, 7.809], [8.306, 1.593, 14.302], [0.181, 1.954, 5.587], [3.672, 9.9, 7.89], [10.024, 7.78, 9.931], [10.15, 7.222, 5.61], [4.544, 3.818, 9.54], [7.643, 7.976, 5.688], [10.256, 6.303, 9.202], [6.54, 6.491, 7.486], [8.519, 3.264, 5.318], [4.856, 10.475, 10.191], [2.925, 10.238, 17.687], [5.299, 6.483, 8.498], [2.772, 0.63, 7.289], [1.832, 0.879, 13.718], [7.587, 1.901, 12.85], [7.267, 3.893, 7.54], [9.726, 9.904, 8.759], [6.305, 6.057, 15.345], [4.418, 3.445, 7.99], [9.18, 8.419, 6.115], [9.658, 9.838, 5.439], [4.358, 3.107, 6.419], [4.987, 6.878, 5.407], [2.139, 1.494, 8.517], [2.709, 6.024, 16.203], [1.559, 10.446, 6.447], [4.199, 1.357, 12.466], [0.732, 6.16, 6.179], [6.57, 6.749, 5.898], [5.258, 8.021, 9.083], [3.713, 6.039, 6.07], [9.44, 8.628, 7.734], [3.912, 6.239, 7.674], [5.308, 2.608, 10.371], [4.209, 9.237, 9.34], [1.704, 7.443, 12.231], [8.556, 4.02, 8.495], [9.779, 0.637, 7.683], [6.628, 0.923, 11.965], [9.384, 3.637, 15.981], [2.232, 6.563, 5.677], [0.07, 2.13, 10.0], [5.379, 5.256, 9.576], [8.91, 1.993, 11.911], [8.192, 2.951, 9.654], [8.757, 8.82, 14.048], [7.074, 5.351, 5.247], [8.817, 5.601, 8.818], [2.568, 3.36, 12.823], [9.993, 3.36, 6.01], [0.394, 5.385, 10.332], [2.055, 1.075, 11.2], [3.708, 4.437, 5.722], [0.692, 10.073, 9.602], [3.584, 1.677, 6.33], [3.426, 6.05, 14.781], [7.146, 3.866, 5.916], [3.071, 3.905, 10.123], [3.086, 8.472, 10.3], [8.756, 0.163, 9.89], [3.263, 7.628, 11.764], [5.812, 2.971, 5.686], [3.417, 5.114, 17.402], [1.148, 6.174, 23.36], [8.151, 6.173, 23.353], [4.65, 10.055, 21.882], [6.4, 2.219, 22.983], [8.15, 10.056, 21.884], [6.4, 3.69, 21.59], [9.902, 6.218, 21.397], [9.899, 2.219, 22.99], [10.079, 7.693, 17.325], [9.714, 0.974, 19.366], [1.192, 0.066, 19.673], [1.116, 9.051, 17.754], [6.401, 6.217, 21.397], [9.901, 3.69, 21.599], [0.824, 3.413, 17.097], [8.168, 10.099, 19.733], [7.911, 2.044, 19.326], [7.592, 3.362, 15.213], [8.151, 4.804, 21.88], [8.146, 3.367, 23.41], [1.239, 5.14, 19.732], [1.15, 4.806, 21.886], [4.801, 3.463, 17.219], [9.987, -0.191, 17.774], [8.201, 5.071, 19.846], [5.415, 8.467, 14.145], [10.443, 0.415, 14.889], [1.26, 7.667, 19.283], [2.418, 2.536, 18.044], [2.897, 0.97, 21.4], [2.899, 8.943, 21.599], [3.035, 1.057, 19.256], [4.009, 2.567, 15.704], [5.933, 7.468, 16.088], [1.148, 10.057, 21.886], [6.402, 0.967, 21.4], [6.342, 6.204, 19.323], [2.896, 6.221, 21.402], [9.395, 7.362, 14.119], [4.65, 4.805, 21.881], [6.774, 2.636, 16.786], [4.652, 6.172, 23.356], [1.176, 9.705, 15.751], [9.899, 8.941, 21.594], [4.651, 3.364, 23.408], [4.605, -0.225, 19.789], [6.401, 8.939, 21.593], [6.367, 0.776, 19.255], [4.877, 2.07, 18.715], [6.323, 4.877, 17.898], [1.149, 0.924, 23.361], [0.856, 1.872, 15.865], [9.989, 6.454, 19.243], [2.9, 2.218, 22.986], [5.874, 6.438, 13.802], [8.148, 8.615, 23.41], [1.147, 8.616, 23.411], [3.754, 6.059, 11.865], [5.572, 4.588, 15.439], [2.951, 6.196, 19.283], [2.899, 7.469, 22.987], [4.651, 8.614, 23.41], [1.15, 3.367, 23.413], [4.439, 9.672, 15.367], [8.15, 0.924, 23.36], [7.814, 5.538, 15.503], [4.649, 0.922, 23.355], [2.9, 3.691, 21.597], [9.899, 0.97, 21.403], [6.4, 7.467, 22.983], [9.899, 7.468, 22.983], [9.94, 5.148, 17.814], [4.642, 8.887, 17.434], [8.284, 9.057, 17.609], [7.972, 7.362, 18.84], [10.206, 2.646, 18.497], [1.297, 5.215, 15.966], [1.985, 4.931, 11.434], [8.256, 3.741, 18.167], [4.709, 7.39, 18.945], [7.211, 8.979, 13.6], [4.481, 4.713, 13.558], [2.593, 7.459, 17.012], [6.404, 10.03, 17.694], [0.38, 8.79, 11.48], [2.953, 0.762, 15.675], [9.824, 9.742, 13.126], [8.89, 9.618, 15.484], [9.837, 6.122, 15.824], [4.538, 5.027, 19.849], [4.229, 8.57, 12.616]]}, "run_times": ["melt and quench of 2 cells with the learned potential PET-MAD, 64 runs (164 atoms): 2,031 to 5,452 s each on 4 vCPUs (AMD EPYC, Intel Xeon).", "r²SCAN relaxation in VASP, 128 runs (164 atoms): 2,058 to 8,592 s each on 16 vCPUs (AMD EPYC, Intel Xeon).", "HSE06 single point in VASP, 4 runs (164 atoms): 1,301 to 2,022 s each on 16 vCPUs (AMD EPYC, Intel Xeon)."]}